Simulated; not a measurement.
{"formula": "NbZn2", "space_group": "P6_3/mmc", "property": "Bader charges", "method": {"name": "r²SCAN, with Bader's analysis of the density", "program": "our DFT code", "known_error": "In our tests on over 100 crystals, our DFT code's and VASP's mean charges of an element differed by 0.01 e in the median, and by about 0.3 e at most, in perchlorates, where our DFT code's match a calculation with all the electrons."}, "notes": ["A Bader charge is not an oxidation state: in a salt it's usually smaller, and in an alloy it also counts how the atoms share the space.", "Our own script averages the atoms' charges, and gives any maximum of the density on a bond between two like atoms of a non-metal or metalloid to those atoms.", "Electrons between the atoms, as in an electride, count as an atom's unless the density has a maximum there."], "values": {"mean_charges_e": {"Nb": 0.68, "Zn": -0.34}, "mean_basin_volumes_Å3": {"Nb": 16.7, "Zn": 13.8}}, "structure": {"cell": {"a": 5.018, "c": 16.219}, "sites": [["Nb", "4e", 0, 0, 0.0909], ["Nb", "4f", "1/3", "2/3", 0.1568], ["Zn", "4f", "1/3", "2/3", 0.6268], ["Zn", "6g", 0.5, 0, 0], ["Zn", "6h", 0.8393, 0.6786, 0.25]], "relaxed_in": "r²SCAN", "starting_structure": "a measured one from the Crystallography Open Database"}, "ground_state": {"method": "r²SCAN", "program": "our DFT code", "energy_above_hull_meV_per_atom": 0, "magnetic_order": "none"}, "run_times": {"this_property": ["Our DFT code, r²SCAN single point with Bader charges (24 atoms, 300 k-points): 18 s on 16 vCPUs (AMD EPYC)."]}}